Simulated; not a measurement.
{"formula": "Zr2Pd3Cu2", "space_group": "C2/m", "property": "plasma frequency and Fermi velocity", "method": {"name": "r²SCAN", "program": "The DFT code and BoltzTraP2 26.3.1", "known_error": "In our tests on 28 metals, its plasma frequencies missed the measured ones by 13% in the median and were mostly too high, most of all in the magnets Fe and FeSn, at 1.7 and 2.6 times the measured."}, "notes": ["BoltzTraP2 interpolated the bands from 518 irreducible k-points. The sums over the Fermi surface are at 300 K, without spin–orbit coupling. The plasma frequency is Drude's, unscreened. All electrons are taken to have one mean free path λ, which isn't calculated. Correlations that make electrons heavier are left out."], "structure": {"cell": {"a": 9.053, "b": 3.879, "c": 6.303, "beta": 94.46}, "sites": [["Zr", "4i", 0.4158, 0, 0.2708], ["Pd", "2a", 0, 0, 0], ["Pd", "4i", 0.292, 0, 0.8391], ["Cu", "4i", 0.1352, 0, 0.4292]], "relaxed_in": "r²SCAN", "starting_structure": "a calculated one from the Alexandria database"}, "values": {"plasma_frequency_eV": 3.23, "rms_fermi_velocity_1e5_m_per_s": 3.81, "resistivity_times_mean_free_path_1e-16_ohm_m2": 20.3, "lowest_plasma_frequency_eV": 2.67, "highest_plasma_frequency_eV": 3.61, "resistivity_times_mean_free_path_along_best_axis_1e-16_ohm_m2": 16.7, "resistivity_times_mean_free_path_along_worst_axis_1e-16_ohm_m2": 27.3}, "ground_state": {"method": "r²SCAN", "program": "dft", "energy_above_hull_meV_per_atom": 54, "magnetic_order": "none"}, "notes_on_the_results": {"notes": ["The plasma frequency is 3.61 eV along b, 3.35 along c and 2.67 normal to the bc plane, with a root mean square of 3.23. On their own k-mesh, these sums have 0.43 states per eV and atom at the Fermi level.", "The resistivity times λ is 16.7 × 10⁻¹⁶ Ω m² along b, 19.6 at 7° from c and 27.3 at 7° from the normal to the bc plane, with a harmonic mean of 20.3."]}, "run_times": {"this_property": ["r²SCAN single point with band energies, 3 runs (7 atoms, 400 k-points): from 12 s (bands at 208 k-points) to 14 s (bands at 320 k-points) on 16 vCPUs (AMD EPYC), summing to 39 s.", "BoltzTraP2, band interpolation and Boltzmann transport, 2 runs (7 atoms, 4 bands): 3 s (208 irreducible k-points) and 4 s (518 irreducible k-points) on 4 vCPUs (Intel Xeon).", "Together these used 11 vCPU-minutes."]}}